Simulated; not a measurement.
{"formula": "LiNd6O4(BO3)3F2", "space_group": "C2/c", "property": "effective masses", "method": {"name": "r²SCAN without spin–orbit coupling or phonons, as the bare bands' conductivity masses, averaged over each edge's carriers at 300 K", "program": "Our DFT code and BoltzTraP2 26.3.1"}, "notes": ["A carrier's mass is the harmonic mean over directions.", "The distance to the next band is the least at one k-point, among the states within 0.1 eV of the edge.", "Real 4f levels, which are left out, can lie within the gap, and then take the place of a band edge.", "Coordinates of k are in the reciprocal axes of the conventional cell.", "The remaining notes are on the crystal's structure and ground state.", "Nd is calculated as trivalent, with its 4f electrons held in the core, so their moment and levels are left out. Its PAW file is pslibrary's, regenerated with an added f projector that was set by agreement with VASP.", "The gap in r²SCAN is usually too narrow, but the 4f levels that are left out, above all Pr's and Tb's, can really lie inside a wide gap, and make the real one narrower still."], "caution": "Some of these results are doubtful; see the notes after them.", "values": {"electron_mass_mₑ": 1.7, "electron_masses_by_direction_mₑ": {"along b": 1.1, "along a": 1.4, "normal to the ab plane": 8.4}, "electron_density_of_states_mass_mₑ": 2.3, "effective_density_of_conduction_states_at_300_K_per_cm3": 8.6e+19, "conduction_bottom_at": "Γ", "distance_to_the_next_conduction_band_eV": 0.0, "hole_mass_mₑ": 14, "hole_masses_by_direction_mₑ": {"along c": 7.3, "normal to the bc plane": 21, "along b": 27}, "hole_density_of_states_mass_mₑ": 14, "effective_density_of_valence_states_at_300_K_per_cm3": 1.3e+21, "valence_top_at": "zone-boundary point k = (0.5, 0.5, 0)", "distance_to_the_next_valence_band_eV": 0.0}, "structure": {"cell": {"a": 12.135, "b": 6.966, "c": 16.102, "beta": 104.74}, "sites": [["Li", "4e", 0, 0.0729, 0.25], ["Nd", "8f", 0.0485, 0.4275, 0.4007], ["Nd", "8f", 0.1359, 0.1003, 0.6128], ["Nd", "8f", 0.2173, 0.0846, 0.9057], ["B", "4e", 0, 0.7156, 0.25], ["B", "8f", 0.1778, 0.2623, 0.2491], ["O", "4e", 0, 0.5214, 0.25], ["O", "8f", 0.0236, 0.1843, 0.8271], ["O", "8f", 0.0952, 0.1981, 0.1796], ["O", "8f", 0.1047, 0.4216, 0.5595], ["O", "8f", 0.17, 0.2266, 0.3326], ["O", "8f", 0.229, 0.1406, 0.7607], ["O", "8f", 0.2307, 0.4157, 0.9388], ["F", "8f", 0.0682, 0.0861, 0.4566]], "relaxed_in": "r²SCAN", "starting_structure": "a calculated one from the Materials Project"}, "ground_state": {"method": "r²SCAN", "program": "our DFT code", "energy_above_hull_meV_per_atom": 0, "magnetic_order_without_4f_moments": "none"}, "notes_on_the_results": {"on_the_method": {"known_error": "We have no test on bands as narrow as its holes', whose masses depend strongly on the functional, and whose real carriers often hop as small polarons."}}, "run_times": {"this_property": ["Our DFT code, r²SCAN single point with band energies, 5 runs (50 atoms, 15 k-points): from 17 s (bands at 31 k-points) to 2.6 min (bands at 320 k-points) on 16 vCPUs (AMD EPYC), summing to 7.6 min.", "BoltzTraP2, band interpolation and Boltzmann transport (50 atoms, 16 bands, 323 irreducible k-points): 6 s on 4 vCPUs (AMD EPYC).", "Together these used 2.0 vCPU-hours."]}}